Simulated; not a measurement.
{"formula": "PtH2Cl6", "space_group": "C2/c", "property": "Bader charges", "method": {"name": "r²SCAN+rVV10, with Bader's analysis of the density", "program": "our DFT code", "known_error": "In our tests on over 100 crystals, our DFT code's and VASP's mean charges of an element differed by 0.01 e in the median, and by about 0.3 e at most, in perchlorates, where our DFT code's match a calculation with all the electrons."}, "notes": ["Sites are numbered by element in the order of the structure's list, and are given only where an element's atoms differ by 0.05 e or more.", "A Bader charge is not an oxidation state: in a salt it's usually smaller, and in an alloy it also counts how the atoms share the space.", "Our own script averages the atoms' charges, and gives any maximum of the density on a bond between two like atoms of a non-metal or metalloid to those atoms.", "The values leave out spin–orbit coupling.", "The remaining notes are on the crystal's structure and ground state.", "In our tests on compounds of Rh, Ir, Pd, Pt or Au with oxygen or a halogen, the gap in r²SCAN+rVV10 was typically 30 to 50% narrower than HSE06's, which may itself be too wide."], "caution": "The crystal's structure or ground state is in some doubt; see the notes after the results.", "values": {"mean_charges_e": {"Pt": 1.05, "H": 0.36, "Cl": -0.29}, "charges_of_unlike_sites_e": {"Cl1": -0.22, "Cl2": -0.32, "Cl3": -0.35}, "mean_basin_volumes_Å3": {"Pt": 14.3, "H": 4.1, "Cl": 28.8}}, "structure": {"cell": {"a": 13.179, "b": 10.684, "c": 6.014, "beta": 112.8}, "sites": [["Pt", "4e", 0, 0.0809, 0.25], ["H", "8f", 0.1235, 0.4801, 0.8358], ["Cl", "8f", 0.1075, 0.0782, 1.0195], ["Cl", "8f", 0.1123, 0.2304, 0.4933], ["Cl", "8f", 0.1368, 0.4098, 1.0215]], "relaxed_in": "r²SCAN+rVV10", "starting_structure": "a calculated one from the Alexandria database"}, "ground_state": {"method": "r²SCAN+rVV10", "program": "our DFT code", "energy_above_hull_meV_per_atom": 14, "magnetic_order": "none"}, "notes_on_the_results": {"notes": ["The remaining notes are on the crystal's structure and ground state.", "The crystal's relaxation moved far from the starting structure."]}, "run_times": {"this_property": ["Our DFT code, r²SCAN+rVV10 single point with Bader charges (18 atoms, 96 k-points): 7 s on 16 vCPUs (AMD EPYC)."]}}